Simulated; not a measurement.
{"formula": "YCoSi", "space_group": "Pnma", "property": "electric field gradients and quadrupole couplings", "method": {"name": "r²SCAN", "program": "dft", "known_error": "In our tests on 74 crystals, none a known magnet or with a U, 83 quadrupole couplings lay typically 10% from the measured ones, but small ones can be far off, and in four salts with nearly degenerate d orbitals Fe's Mössbauer splittings were mostly 1.6 to 3 times too large."}, "notes": ["The gradients are for atoms at rest. Vzz is the tensor's principal value of largest size. A coupling is the size of eQVzz/h, for the isotope's tabulated quadrupole moment Q (Stone, IAEA, INDC(NDS)-0833, 2021).", "The gradients are those of the magnetic state, whose order, uneven filling of the orbitals or slight distortion can give a site a gradient or an asymmetry that the structure's symmetry forbids. Where it makes a site's atoms differ, the largest is given. An NQR line leaves out the hyperfine field of that order, which would split it.", "The remaining notes are on the crystal's structure and ground state.", "r²SCAN puts the magnetic metals Cr, Fe and Co too low in energy beside many of their compounds, so one that has been made can seem unstable, most of all where that element is among its competing phases.", "r²SCAN can give a metal moments that are too large, or that the real one lacks, and can choose the wrong order."], "caution": "Some of these results are doubtful; see the notes after them.", "values": {"sites": {"Y": {"Vzz_1e21_V_per_m2": 4.77, "asymmetry": 0.74}, "Co": {"Vzz_1e21_V_per_m2": 4.79, "asymmetry": 0.84, "Vzz_axis": "at 19° to its shortest bond (to Si)", "isotope": "59Co", "quadrupole_coupling_size_MHz": 48.6, "highest_NQR_line_MHz": 9.63}, "Si": {"Vzz_1e21_V_per_m2": 1.33, "asymmetry": 0.71}}}, "structure": {"cell": {"a": 6.907, "b": 4.207, "c": 6.933}, "sites": [["Y", "4c", 0.0192, 0.25, 0.193], ["Co", "4c", 0.3473, 0.25, 0.9311], ["Si", "4c", 0.194, 0.25, 0.603]], "relaxed_in": "r²SCAN", "starting_structure": "a calculated one from the Materials Project"}, "ground_state": {"method": "r²SCAN", "program": "dft", "energy_above_hull_meV_per_atom": 51, "magnetic_order": "antiferromagnetic"}, "notes_on_the_results": {"notes": ["By Löwdin's projections, Co's d orbitals hold 7.90 electrons, and dxy + dx²−y² − (dxz + dyz)/2 − dz² is +0.12, with z along the axis of Vzz. These counts move charge from anions to cations, so they compare only between sites with like neighbours, and to about 0.03 electron. A positive imbalance makes Vzz more positive, but uneven p orbitals, which aren't counted, often outweigh it.", "At Y and Si, a coarser mesh of k-points may change the gradient by up to a quarter, or by 0.04 × 10²¹ V/m² where it is small.", "Where the asymmetry is near 1, Vzz's sign and axis say little.", "The remaining notes are on the crystal's structure and ground state.", "The crystal lies 51 meV per atom above another structure of this formula, one built by analogy with a form of TbCoSi, in space group P4/nmm."]}, "run_times": {"this_property": ["r²SCAN single point with electric field gradients, 2 runs (12 atoms, spin-polarised): 64 s (400 k-points) and 1.7 min (924 k-points) on 16 vCPUs (AMD EPYC).", "r²SCAN single point (12 atoms, 432 k-points, spin-polarised): 82 s on 16 vCPUs (AMD EPYC).", "Together these used 67 vCPU-minutes."]}}